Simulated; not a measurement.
{"step": "NH2NH* → NHNH* + H*", "face": "Mo(110)", "about": "Part of a network of reactions for the thermal atomic layer deposition of Mo on itself. The slab was cut from the crystal at rev-vdW-DF2's lattice (a = 3.149 Å), and is 6.7 Å thick, with its lowest 50% of atoms held. In rev-vdW-DF2's tests of this slab with Cl, CO and an adatom, a finer k-mesh than the energies' moved an energy of adsorption by up to 0.03 eV (1.5%), a wider cell (where the site was the same) by 0.02 eV (0.8%), and more held layers by 0.02 eV (0.9%), where the percentages are of those energies' mean size. ", "method": "Plane-wave PAW DFT in our DFT code. rev-vdW-DF2 made the structures and vibrations, from starts that learned potentials proposed, and r²SCAN+rVV10, optB88-vdW and RPBE are single points on those structures. optB88-vdW is close kin to rev-vdW-DF2, so their agreement shows little, and RPBE has no dispersion, so it binds large fragments too weakly. A star marks what is adsorbed. Each fragment is alone in its cell on a clean face, where a film that grows is crowded and rough. Energies are electronic, with no zero-point energy unless they say so. The slab is Mo64, with its lowest 32 atoms held, in a cell of 1.12 nm² by 22.5 Å, with a dipole correction. Its k-mesh is 2×2 shifted for structures and 3×3 for energies, which are extrapolated from a Gaussian smearing of 0.2 eV. Each energy had a search for lower electronic states. rev-vdW-DF2's also tested for a magnet, and the other methods have spin only where it found one. Wavenumbers are with the slab held still, so by the reduced mass the stretch of a bond to one of its atoms is too low, by up to about half where that atom is much the lighter. Reactants and products are each at their lowest found, and apart, from runs that aren't among those timed here. Atoms count as bonded within 1.22 times the sum of their covalent radii plus 0.1 Å, and hollows of different stacking aren't told apart.", "search": "The learned potential PET-MAD began 18 scans and 40 guesses with the bonds half made, and refined the lowest, which it also tried at 24 other places. Another learned potential climbed from 32 copies of the lowest tops. DFT tried 3 of the lowest paths, and a lower one may exist. Moves between sites and conformers are taken to be faster than the step. One calculator jumped between all these structures, which is the likely cause of any warning on its trajectory's energy.", "known_errors": ["Against 15 barriers of small molecules on Ru, Rh, Ir and NiAl, derived from measurements (three are those of functionals that match molecular beams, one of them RPBE), the mean absolute error was 0.41 eV (46% of the mean size) in rev-vdW-DF2, 0.50 (55%) in r²SCAN+rVV10, 0.35 (39%) in optB88-vdW and 0.16 (18%) in RPBE. On average rev-vdW-DF2 put the 7 from the gas 0.56 eV (77%) too low, the 5 splittings on the surface 0.29 eV (31%) too low and the 3 recombinations 0.28 eV (22%) too high. In rev-vdW-DF2, 29 differences between them of over 0.2 eV (0.87 on average) were 58% off, and 86% had the right sign. So rev-vdW-DF2 missed our pass mark (0.2 eV and 25%, with differences under 50% off and 85% right in sign). RPBE met it. Trends between faces are barely tested. No measured case had a halogen, a precursor or a large ligand, or was on Mo or a silicide.", "A random 162 steps were searched again on PET-MAD alone, about three times as hard and from another seed. In rev-vdW-DF2 its top was over 0.1 eV lower (about 14% of a typical barrier) in 24, and that much higher in 11. Only 10 of the lower ones were converged saddles that lead to the products, and those were at most 0.5 eV lower.", "As a test of the program alone, VASP made r²SCAN+rVV10 single points on the same structures for 1099 steps of smaller fragments without spin. Its barriers differed from our DFT code's by a mean 0.004 eV (0.6% of their mean size), and by at most 0.03."], "outcome": "The top is a saddle that was converged on DFT's forces, with a negative curvature along its mode. DFT relaxations from its two sides gave the structures before and after it. Those could stop at 0.05 eV/Å, so either may be a shelf and no true minimum.", "top_above_the_reactants_eV": {"rev-vdW-DF2": 0.97, "r²SCAN+rVV10": 1.0, "optB88-vdW": 1.02, "RPBE": 1.1, "range": "0.13 eV, 13% of their mean size (0.05 eV without RPBE)"}, "reaction_energy_eV": {"rev-vdW-DF2": -0.79, "r²SCAN+rVV10": -0.88, "optB88-vdW": -0.76, "RPBE": -0.65, "range": "0.23 eV, 30% of their mean size (0.12 eV without RPBE)", "signs": "agree"}, "rates": {"about": "By transition-state theory, at kT/h over the highest in free energy of the top and the two sides, with no tunnelling, diffusion or count of equivalent paths. Where two fragments meet, a constant is per site, and is to be multiplied by both coverages. The adsorbate's atoms vibrate harmonically on a rigid slab, with imaginary modes and those under 50 cm⁻¹ raised to that, which understates the entropy of what is loosely bound.", "°C": [200, 300, 400], "forward": {"rev-vdW-DF2_zero_point_change_to_the_top_eV": -0.23, "rev-vdW-DF2_prefactor_over_the_top_at_300_°C_per_s": "1.3e+13", "log10_rate_constant_per_s": {"rev-vdW-DF2": [5.1, 6.6, 7.6], "r²SCAN+rVV10": [4.7, 6.3, 7.4], "optB88-vdW": [4.6, 6.1, 7.3], "RPBE": [3.8, 5.5, 6.7], "range": [1.3, 1.1, 0.9], "range_without_RPBE": [0.5, 0.5, 0.3]}}, "backward": {"rev-vdW-DF2_zero_point_change_to_the_top_eV": -0.04, "rev-vdW-DF2_prefactor_over_the_top_at_300_°C_per_s": "1.5e+13", "log10_rate_constant_per_s": {"rev-vdW-DF2": [-5.3, -2.0, 0.3], "r²SCAN+rVV10": [-6.6, -3.1, -0.6], "optB88-vdW": [-5.5, -2.2, 0.2], "RPBE": [-5.1, -1.9, 0.4], "range": [1.5, 1.2, 1.0], "range_without_RPBE": [1.3, 1.1, 0.9]}}}, "in_rev-vdW-DF2": {"apart": {"NH2NH*": "N to 2 Mo; N to 1 Mo", "H*": "H to 3 Mo", "NHNH*": "N to 2 Mo (×2)"}, "along_the_path": {"before": {"eV_against_the_top_on_the_structures_mesh": -0.94, "parting_N3–H4_Å": 1.03, "bonded": "N to 2 Mo; N to 1 Mo"}, "top": {"eV_against_the_top_on_the_structures_mesh": 0.0, "parting_N3–H4_Å": 1.45, "bonded": "N to 2 Mo (×2); H to 1 Mo"}, "after": {"eV_against_the_top_on_the_structures_mesh": -1.79, "parting_N3–H4_Å": 3.12, "bonded": "N to 2 Mo (×2); H to 3 Mo"}}, "at_the_top": {"bonds_to_the_slab_Å": {"N1–Mo(s)": [2.14, 2.24], "N3–Mo(s)": [2.15, 2.41], "H4–Mo(s)": [1.85]}, "own_bonds_Å": {"N1–H2": 1.03, "N1–N3": 1.45, "N3–H5": 1.03}, "bader_charge_e": -0.83, "bader_charges_e": {"N1": -0.83, "H2": 0.37, "N3": -0.73, "H4": -0.02, "H5": 0.39}, "work_function_eV": {"clean": 4.84, "with_it": 4.22}, "d_band_centre_of_the_bonded_atoms_when_clean_eV": -0.21, "largest_move_of_a_slab_atom_Å": 0.12, "wavenumbers_cm-1": "1213i 173 228 289 428 495 534 598 805 847 1165 1306 1515 3301 3329", "structure_Å": "N1 0.00 0.00 1.64; H2 0.41 0.18 2.56; N3 -1.44 -0.13 1.72; H4 -1.92 1.23 1.83; H5 -1.77 -0.45 2.64; Mo(s) 1.02 -1.28 0.11; Mo(s) 0.18 1.35 -0.01; Mo(s) -1.75 -1.39 0.00; Mo(s) -2.60 1.23 0.11"}}, "run_times": ["a search for a fragment's poses with the learned potential PET-MAD (69 atoms): 88 s on 16 vCPUs (AMD EPYC).", "a search for a step's saddles with the learned potential PET-MAD (69 atoms): 448 s on 16 vCPUs (AMD EPYC).", "rev-vdW-DF2 search for a saddle and its ends in our DFT code, with the learned potential PET-MAD choosing the steps, 2 runs (69 atoms): 603 to 712 s each on 16 vCPUs (AMD EPYC).", "rev-vdW-DF2 relaxation of a slab in our DFT code (64 atoms): 29 s on 16 vCPUs (AMD EPYC).", "rev-vdW-DF2 single point on a slab in our DFT code, with a search for lower electronic states, 3 runs (64 to 69 atoms): 19 to 333 s each on 16 vCPUs (AMD EPYC).", "r²SCAN+rVV10 single point on a slab in our DFT code, with a search for lower electronic states, 2 runs (64 to 69 atoms): 123 to 164 s each on 16 vCPUs (AMD EPYC).", "optB88-vdW single point on a slab in our DFT code, with a search for lower electronic states, 2 runs (64 to 69 atoms): 37 to 55 s each on 16 vCPUs (AMD EPYC).", "RPBE single point on a slab in our DFT code, with a search for lower electronic states, 2 runs (64 to 69 atoms): 32 to 52 s each on 16 vCPUs (AMD EPYC).", "searches for saddles and their ends with a learned potential, and not DFT (69 atoms): 18 s on one shared H100.", "rev-vdW-DF2 force constants of an adsorbate by finite differences in our DFT code (69 atoms): 483 s on 16 vCPUs (AMD EPYC)."]}